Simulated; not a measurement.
{"material": "Fm-3m CaF₂(110) on Fm-3m Pd(110)", "what": "A dielectric film's permittivity, and the inverse capacitance of its ideal interface, calculated in r²SCAN+rVV10", "check_against_measurements": "The interface capacitance from this method failed its check against measurements, so it is only an ideal, abrupt interface's and shouldn't be taken for a real device's. On six measured capacitors it did worse than guessing, being about 60 m²/F too low for two of amorphous Al₂O₃, for which sapphire stood in, and from 7 too low to 9 too high for the others. The permittivities were far better than guessing, but also missed the bars that were set beforehand: the static one through a few crystals with soft modes, and the electronic one narrowly.", "cell": {"method": "Both lattices are from r²SCAN+rVV10 in VASP, and the electrode is strained to fit the film. This is the pair's smallest fit, whose faces needn't be those that would grow. The learned potential PET-MAD, with D3's dispersion, relaxed 32 placings and chose the endings and how the two lie. r²SCAN+rVV10 in our DFT code then relaxed the stack to 0.01 eV/Å, within any symmetry that it nearly had, and with the electrode's last 3 Å held where that potential left it. The DFT runs have no spin. It wasn't searched for unstable modes, and nothing tests whether the two would react.", "film": {"bulk_lattice_lengths_A": [5.427, 5.427, 5.427], "atoms": 33, "thickness_between_outer_atoms_A": 19.1, "plane_at_the_interface_before_relaxing": "1 Ca and 2 F"}, "electrode": {"bulk_lattice_lengths_A": [3.897, 3.897, 3.897], "atoms": 14, "thickness_between_outer_atoms_A": 8.2, "plane_at_the_interface_before_relaxing": "2 Pd", "strain_in_the_plane": "−1.5% and −1.5%"}, "shortest_distance_across": "2.33 Å, from the electrode's Pd to the film's F"}, "definitions": "The permittivity is along the film's normal. For a film of thickness t, 1/C per area is t/(ε ε₀) plus this one interface's inverse capacitance, and a capacitor's other interface adds its own. t counts from where the film would begin if all its atoms had the density of its middle, and each Å by which that plane is moved into the film adds 11.29/ε m²/F. A negative value only means that the film acts thinner than t. The added oxide thickness is the same quantity in Å of SiO₂. The electrode's imperfect screening is included. A small part of that, the Fermi level's rise within its bands, was worked out from its levels outside the program. Here t counts from 1.33 Å above the electrode's highest atom. Our DFT code's own output counts t from the input's dielectric_boundary, midway between the two sides, and lacks that small part, so it prints another value.", "with_relaxed_ions": {"method": "r²SCAN+rVV10, on 7×5 k-points with 0.15 eV of Gaussian smearing. A charged sheet over the film draws in 3×10¹² electrons per cm², and the values come from a straight line through the potential's change in the film. The ions relax in its field, at 0 K, with the film free along its normal and in shear but clamped in its plane. Constant forces cancel those that the first relaxation left.", "program": "Our DFT code (PAW, 500 eV)", "known_error": "The permittivity was a median of 4% from measurements at room temperature, on 39 crystals, but four of the five measured above 30 came out 18 to 110% too high. The inverse capacitance failed its check, and in trials on about 40 stacks a thicker film, a tighter relaxation or an electrode's finer k-mesh moved it by up to 0.8 m²/F, but for one that then fell into another structure.", "errors_from_the_lines_bend_and_any_leak_alone": {"permittivity": 0.009, "inverse_capacitance_m2_per_F": 0.02}, "static_permittivity": 6.92, "inverse_interface_capacitance_m2_per_F": 0.5, "added_oxide_thickness_A": 0.2}, "with_frozen_ions": {"method": "r²SCAN+rVV10, on 7×5 k-points with 0.15 eV of Gaussian smearing. A charged sheet over the film draws in 3×10¹² electrons per cm², and the values come from a straight line through the potential's change in the film. The ions are frozen.", "program": "Our DFT code (PAW, 500 eV)", "known_error": "The permittivity was 5% too high on average, against 36 measured crystals. This inverse capacitance wasn't compared with measurements. A k-mesh twice as fine moved it by up to 0.3 m²/F on ten electrodes. VASP repeated it within 0.5 on five of the six stacks that had a value in both codes.", "errors_from_the_lines_bend_and_any_leak_alone": {"permittivity": 0.0005, "inverse_capacitance_m2_per_F": 0.01}, "electronic_permittivity": 2.21, "inverse_interface_capacitance_m2_per_F": 1.4, "added_oxide_thickness_A": 0.5}, "bulk_crystal": {"method": "The dielectric response of the film's bulk crystal in r²SCAN+rVV10, along the film's normal, at 0 K and in a fixed cell", "program": "our DFT code", "known_error": "Against measurements, the electronic value was 5% too high on average (41 crystals). The static one was a median of 5% off (43), but up to 60% too high where a mode is soft, and over three times too high in rutile.", "pressure_at_this_lattice_GPa": -0.5, "static_permittivity": 7.05, "electronic_permittivity": 2.2}, "structure": {"about": "As relaxed above. The first 33 atoms are the film's.", "cell_in_the_plane_A": [[3.837, 0.0], [0.0, 5.427]], "symbols": "Ca F F Ca F F Ca F F Ca F F Ca F F Ca F F Ca F F Ca F F Ca F F Ca F F Ca F F Pd Pd Pd Pd Pd Pd Pd Pd Pd Pd Pd Pd Pd Pd", "positions_A": "0.00 5.43 35.49; 1.92 1.30 35.65; 1.92 4.14 35.65; 1.92 2.72 33.81; 0.00 4.07 33.70; 0.00 1.37 33.70; 0.00 5.43 31.79; 1.92 1.36 31.83; 1.92 4.08 31.83; 1.92 2.72 29.92; 0.00 4.07 29.90; 0.00 1.36 29.90; 0.00 0.01 27.99; 1.92 1.36 27.99; 1.92 4.08 27.99; 1.92 2.72 26.08; 0.00 4.07 26.08; 0.00 1.36 26.08; 0.00 0.01 24.17; 1.92 1.36 24.17; 1.92 4.08 24.17; 1.92 2.72 22.26; 0.00 4.07 22.26; 0.00 1.36 22.26; 3.84 0.01 20.36; 1.92 1.36 20.35; 1.92 4.08 20.35; 1.92 2.72 18.42; 3.84 4.08 18.45; 3.84 1.36 18.45; 3.84 0.01 16.59; 1.92 1.32 16.57; 1.92 4.12 16.57; 1.92 1.36 6.00; 3.84 2.72 7.31; 1.92 1.36 8.75; 3.84 2.72 10.13; 1.92 1.36 11.54; 3.84 2.72 12.92; 1.92 1.38 14.24; 1.92 4.08 6.00; 3.84 0.01 7.31; 1.92 4.08 8.75; 3.84 0.01 10.14; 1.92 4.08 11.54; 3.84 0.01 12.96; 1.92 4.06 14.24"}, "run_times": ["structure search with the learned potential PET-MAD and D3 (47 atoms): 95 s on 16 vCPUs (AMD EPYC).", "r²SCAN+rVV10 relaxation of the stack in our DFT code (47 atoms): 50 s on 16 vCPUs (AMD EPYC).", "r²SCAN+rVV10 gating of the stack with frozen ions in our DFT code (47 atoms): 127 s on 16 vCPUs (AMD EPYC).", "r²SCAN+rVV10 gating of the stack with relaxed ions in our DFT code (47 atoms): 313 s on 16 vCPUs (AMD EPYC).", "r²SCAN+rVV10 dielectric response of the bulk crystal in our DFT code (3 atoms): 15 s on 16 vCPUs (AMD EPYC)."]}